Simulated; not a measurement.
{"step": "Ru(dmpd)* + O* → Ru(CH3C(CH)CHC(CH2)CH3)* + OH*", "abbreviations": {"dmpd": "2,4-dimethylpentadienyl, C7H11"}, "face": "Ru(0001)", "about": "Part of a network of reactions for the thermal atomic layer deposition of Ru on itself. The slab was cut from the crystal at rev-vdW-DF2's lattice (a = 2.711, c = 4.276 Å), and is 6.4 Å thick, with its lowest 50% of atoms held. In rev-vdW-DF2's tests of this slab with Cl, CO and an adatom, a finer k-mesh than the energies' moved an energy of adsorption by up to 0.01 eV (0.5%), a wider cell (where the site was the same) by 0.01 eV (0.6%), and more held layers by 0.07 eV (3.3%), where the percentages are of those energies' mean size.", "method": "Plane-wave PAW DFT in our DFT code. rev-vdW-DF2 made the structures and vibrations, from starts that learned potentials proposed, and r²SCAN+rVV10, optB88-vdW and RPBE are single points on those structures. optB88-vdW is close kin to rev-vdW-DF2, so their agreement shows little, and RPBE has no dispersion, so it binds large fragments too weakly. A star marks what is adsorbed. Each fragment is alone in its cell on a clean face, where a film that grows is crowded and rough. Energies are electronic, with no zero-point energy unless they say so. The slab is Ru64, with its lowest 32 atoms held, in a cell of 1.02 nm² by 25 Å, with a dipole correction. Its k-mesh is 2×2 shifted for structures and 3×3 shifted for energies, which are extrapolated from a Gaussian smearing of 0.2 eV. Each energy had a search for lower electronic states. rev-vdW-DF2's also tested for a magnet, and the other methods have spin only where it found one. Wavenumbers are with the slab held still, so by the reduced mass the stretch of a bond to one of its atoms is too low, by up to about half where that atom is much the lighter. Reactants and products are each at their lowest found, and apart, from runs that aren't among those timed here. Atoms count as bonded within 1.22 times the sum of their covalent radii plus 0.1 Å, and hollows of different stacking aren't told apart.", "search": "The learned potential PET-MAD began 18 scans and 40 guesses with the bonds half made, and refined the lowest, which it also tried at 24 other places. Another learned potential climbed from 32 copies of the lowest tops. DFT tried 4 of the lowest paths, and a lower one may exist. Moves between sites and conformers are taken to be faster than the step. One calculator jumped between all these structures, which is the likely cause of any warning on its trajectory's energy.", "known_errors": ["Against 15 barriers of small molecules on Ru, Rh, Ir and NiAl, derived from measurements (three are those of functionals that match molecular beams, one of them RPBE), the mean absolute error was 0.41 eV (46% of the mean size) in rev-vdW-DF2, 0.50 (55%) in r²SCAN+rVV10, 0.35 (39%) in optB88-vdW and 0.16 (18%) in RPBE. On average rev-vdW-DF2 put the 7 from the gas 0.56 eV (77%) too low, the 5 splittings on the surface 0.29 eV (31%) too low and the 3 recombinations 0.28 eV (22%) too high. In rev-vdW-DF2, 29 differences between them of over 0.2 eV (0.87 on average) were 58% off, and 86% had the right sign. So rev-vdW-DF2 missed our pass mark (0.2 eV and 25%, with differences under 50% off and 85% right in sign). RPBE met it. Trends between faces are barely tested. No measured case had a halogen, a precursor or a large ligand, or was on Mo or a silicide.", "In all 26 whole reactions that were checked against tabulated enthalpies (of metal halides, carbonyls and RuO₄), all four methods put the way from the gaseous precursor to the film too far uphill, by a mean 1.6 to 1.9 eV a molecule (47% to 57% of the mean size). Their spread doesn't show this error, and how it's shared among the steps is unknown.", "A random 162 steps were searched again on PET-MAD alone, about three times as hard and from another seed. In rev-vdW-DF2 its top was over 0.1 eV lower (about 14% of a typical barrier) in 24, and that much higher in 11. Only 10 of the lower ones were converged saddles that lead to the products, and those were at most 0.5 eV lower.", "As a test of the program alone, VASP made r²SCAN+rVV10 single points on the same structures for 1099 steps of smaller fragments without spin. Its barriers differed from our DFT code's by a mean 0.004 eV (0.6% of their mean size), and by at most 0.03."], "outcome": "The top is a saddle that was converged on DFT's forces, with a negative curvature along its mode. DFT relaxations from its two sides gave the structures before and after it. Those could stop at 0.05 eV/Å, so either may be a shelf and no true minimum.", "top_above_the_reactants_eV": {"rev-vdW-DF2": 1.88, "r²SCAN+rVV10": 2.08, "optB88-vdW": 1.86, "RPBE": 1.64, "range": "0.44 eV, 24% of their mean size (0.22 eV without RPBE)"}, "reaction_energy_eV": {"rev-vdW-DF2": 0.37, "r²SCAN+rVV10": 0.47, "optB88-vdW": 0.4, "RPBE": 0.48, "range": "0.11 eV, 26% of their mean size (0.10 eV without RPBE)", "signs": "agree"}, "rates": {"about": "By transition-state theory, at kT/h over the highest in free energy of the top and the two sides, with no tunnelling, diffusion or count of equivalent paths. Where two fragments meet, a constant is per site, and is to be multiplied by both coverages. The adsorbate's atoms vibrate harmonically on a rigid slab, with imaginary modes and those under 50 cm⁻¹ raised to that, which understates the entropy of what is loosely bound.", "°C": [200, 300, 400], "forward": {"rev-vdW-DF2_zero_point_change_to_the_top_eV": -0.12, "rev-vdW-DF2_prefactor_over_the_top_at_300_°C_per_s": "2.7e+13", "log10_rate_constant_per_s": {"rev-vdW-DF2": [-5.3, -2.0, 0.4], "r²SCAN+rVV10": [-7.5, -3.8, -1.1], "optB88-vdW": [-5.2, -1.8, 0.5], "RPBE": [-2.8, 0.1, 2.2], "range": [4.7, 3.9, 3.3], "range_without_RPBE": [2.3, 2.0, 1.6]}}, "backward": {"rev-vdW-DF2_zero_point_change_to_the_top_eV": -0.07, "rev-vdW-DF2_prefactor_over_the_top_at_300_°C_per_s": "1.5e+13", "log10_rate_constant_per_s": {"rev-vdW-DF2": [-2.1, 0.5, 2.4], "r²SCAN+rVV10": [-3.3, -0.4, 1.6], "optB88-vdW": [-1.7, 0.9, 2.7], "RPBE": [1.6, 3.6, 5.1], "range": [4.9, 4.0, 3.5], "range_without_RPBE": [1.6, 1.3, 1.1]}}}, "in_rev-vdW-DF2": {"apart": {"Ru(dmpd)*": "Ru to 4 Ru; C to 1 Ru; C to 3 Ru", "O*": "O to 3 Ru", "Ru(CH3C(CH)CHC(CH2)CH3)*": "Ru to 3 Ru; C to 3 Ru; C to 1 Ru (×2)", "OH*": "O to 3 Ru"}, "along_the_path": {"before": {"eV_against_the_top_on_the_structures_mesh": -1.34, "parting_C2–H3_Å": 1.09, "forming_H3–O20_Å": 3.29, "bonded": "Ru to 3 Ru; O to 3 Ru"}, "top": {"eV_against_the_top_on_the_structures_mesh": 0.0, "parting_C2–H3_Å": 1.5, "forming_H3–O20_Å": 1.18, "bonded": "Ru to 3 Ru; C to 1 Ru; H to 1 Ru; O to 3 Ru"}, "after": {"eV_against_the_top_on_the_structures_mesh": -0.59, "parting_C2–H3_Å": 2.73, "forming_H3–O20_Å": 0.98, "bonded": "Ru to 3 Ru; C to 1 Ru; O to 2 Ru"}}, "at_the_top": {"bonds_to_the_slab_Å": {"Ru1–Ru(s)": [2.5, 2.53, 2.56], "C2–Ru(s)": [2.22], "H3–Ru(s)": [2.0], "O20–Ru(s)": [2.07, 2.07, 2.22]}, "own_bonds_Å": {"Ru1–C2": 2.29, "Ru1–C5": 2.26, "C2–C5": 1.45, "C5–C6": 1.5, "Ru1–C10": 2.16, "C5–C10": 1.43, "Ru1–C12": 2.14, "C10–C12": 1.46, "Ru1–C13": 2.21, "C12–C13": 1.43, "C12–C16": 1.5, "H3–O20": 1.18}, "bader_charge_e": -0.7, "bader_charges_e": {"Ru1": 0.32, "C2": -0.41, "C5": -0.04, "C6": 0.02, "C10": -0.12, "C12": -0.07, "C13": -0.15, "C16": 0.04, "O20": -0.97}, "work_function_eV": {"clean": 5.3, "with_it": 4.15}, "d_band_centre_of_the_bonded_atoms_when_clean_eV": -1.46, "largest_move_of_a_slab_atom_Å": 0.16, "wavenumbers_cm-1": "1279i 46 70 78 96 131 142 150 168 182 210 247 280 310 324 339 378 400 428 447 498 519 544 604 693 734 793 841 855 875 937 961 993 997 1002 1044 1162 1181 1275 1277 1312 1341 1355 1360 1388 1399 1413 1426 1434 1448 2857 2922 2943 2981 3009 3012 3014 3024 3031 3102", "structure_Å": "Ru1 0.00 0.00 1.92; C2 1.79 1.41 2.22; H3 3.17 1.94 1.97; H4 1.26 2.31 2.56; C5 1.87 0.30 3.15; C6 3.09 -0.57 3.27; H7 3.71 -0.20 4.11; H8 3.73 -0.51 2.37; H9 2.85 -1.62 3.45; C10 0.74 -0.02 3.95; H11 0.74 -1.00 4.45; C12 -0.52 0.72 3.87; C13 -1.60 -0.11 3.45; H14 -2.58 0.34 3.25; H15 -1.62 -1.17 3.71; C16 -0.70 2.18 4.18; H17 -1.12 2.28 5.19; H18 0.25 2.74 4.17; H19 -1.40 2.66 3.47; O20 4.11 2.38 1.42; Ru(s) -0.10 1.61 0.01; Ru(s) 1.37 -0.91 0.00; Ru(s) -1.51 -0.86 0.05; Ru(s) 2.54 1.48 0.13; Ru(s) 5.40 1.48 0.06; Ru(s) 3.98 3.94 0.06"}}, "run_times": ["a search for a fragment's poses with the learned potential PET-MAD (83 atoms): 291 s on 16 vCPUs (AMD EPYC).", "a search for a step's saddles with the learned potential PET-MAD (84 atoms): 1,156 s on 16 vCPUs (AMD EPYC).", "rev-vdW-DF2 search for a saddle and its ends in our DFT code, with the learned potential PET-MAD choosing the steps, 2 runs (84 atoms): 544 to 790 s each on 16 vCPUs (AMD EPYC).", "rev-vdW-DF2 relaxation of a slab in our DFT code (64 atoms): 29 s on 16 vCPUs (AMD EPYC).", "rev-vdW-DF2 single point on a slab in our DFT code, with a search for lower electronic states, 3 runs (64 to 84 atoms): 18 to 319 s each on 16 vCPUs (AMD EPYC).", "r²SCAN+rVV10 single point on a slab in our DFT code, with a search for lower electronic states, 2 runs (64 to 84 atoms): 115 to 128 s each on 16 vCPUs (AMD EPYC).", "optB88-vdW single point on a slab in our DFT code, with a search for lower electronic states, 2 runs (64 to 84 atoms): 35 to 49 s each on 16 vCPUs (AMD EPYC).", "RPBE single point on a slab in our DFT code, with a search for lower electronic states, 2 runs (64 to 84 atoms): 31 to 43 s each on 16 vCPUs (AMD EPYC).", "searches for saddles and their ends with a learned potential, and not DFT (84 atoms): 19 s on one shared H100.", "rev-vdW-DF2 force constants of an adsorbate by finite differences in our DFT code, 4 runs (84 atoms): 343 to 672 s each on 16 vCPUs (AMD EPYC)."]}